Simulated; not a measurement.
{"formula": "NaCePu2Se4", "space_group": "P2/m", "property": "band gap", "method": {"name": "HSE06, without phonons or spin–orbit coupling", "program": "dft", "known_error": "In our tests HSE06 left no gap in two magnets that are measured to have one of about 1 eV or more."}, "notes": ["The calculation keeps the crystal's symmetry, so it could miss a gap that needs orbitals or charges to order, or atoms to pair.", "The remaining notes are on the crystal's structure and ground state.", "r²SCAN leaves the 4f electron of trivalent Ce at the Fermi level, which can make an insulator a metal. A partly filled 4f shell has several states in r²SCAN, and a calculation can end in one that is up to 0.1 eV per atom above the lowest.", "A partly filled 5f shell has several states in r²SCAN, and a calculation can end in one that is up to 0.1 eV per atom above the lowest, with another gap and another ranking of the magnetic orders. In our tests, r²SCAN's volumes for metals with moments on plutonium ran from 6% too small to 10% too large.", "The ground state's moments on plutonium are the spins alone, without the orbital moments that spin–orbit coupling brings. The real moments on plutonium, and their order, may be quite different, and in many such metals they vanish.", "DFT can miss strong correlation in the 5f bands of plutonium, so the real states at the Fermi level may be quite different.", "r²SCAN+rVV10 can give a metal moments that are too large, or that the real one lacks, and can choose the wrong order."], "caution": "Some of these results are doubtful; see the notes after them.", "values": {"band_gap_eV": 0.0}, "structure": {"cell": {"a": 7.205, "b": 4.185, "c": 7.358, "beta": 109.13}, "sites": [["Na", "1a", 0, 0, 0], ["Ce", "1e", 0.5, 0.5, 0], ["Pu", "1f", 0, 0.5, 0.5], ["Pu", "1g", 0.5, 0, 0.5], ["Se", "2m", 0.2466, 0, 0.7476], ["Se", "2n", 0.251, 0.5, 0.2525]], "relaxed_in": "r²SCAN+rVV10", "starting_structure": "a calculated one from the Alexandria database"}, "ground_state": {"method": "r²SCAN+rVV10", "program": "dft", "energy_above_hull_meV_per_atom": 15, "band_gap_eV": 0.0, "band_gap_with_spin_orbit_eV": 0.0, "magnetic_order": "antiferromagnetic"}, "notes_on_the_results": {"notes": ["HSE06's state is the lower of two that were found with the d or f orbitals filled differently, by 22 meV per atom."]}, "run_times": {"this_property": ["HSE06 single point with band energies, 2 runs (16 atoms, 40 k-points, bands at 7 k-points, spin-polarised): 70 to 87 min each on 32 vCPUs (Intel Xeon).", "PBEsol+U single point, 3 runs (16 atoms, 6 k-points, spin-polarised): 40 s to 9.0 min each on 4 vCPUs (Intel Xeon), summing to 14 min.", "PBEsol+U search for the lowest filling of the orbitals (16 atoms, 6 k-points, spin-polarised, light settings): 10 min on 4 vCPUs (Intel Xeon).", "HSE06 single point with band energies, with its SCF unconverged, 4 runs (16 atoms, 40 k-points, bands at 7 k-points, spin-polarised): 8.1 to 16 min each on 32 vCPUs (Intel Xeon), summing to 44 min.", "Together these used 109 vCPU-hours."]}}